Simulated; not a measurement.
{"formula": "Ba2AgTeO6", "space_group": "I4/m", "property": "effective masses", "method": {"name": "r²SCAN without spin–orbit coupling or phonons, as the bare bands' conductivity masses, averaged over each edge's carriers at 300 K", "program": "The DFT code and BoltzTraP2 26.3.1", "known_error": "We have no test on magnets or on bands as narrow as its electrons' and holes', whose masses depend strongly on the functional, and whose real carriers often hop as small polarons."}, "notes": ["A carrier's mass is the harmonic mean over directions.", "The distance to the next band is the least at one k-point, among the states within 0.1 eV of the edge.", "The masses are averaged over magnetic domains.", "The moments are held in their order, which a real crystal may have lost at 300 K. Another order, even of nearly the same energy, can halve or double a heavy mass.", "The remaining notes are on the crystal's structure and ground state.", "r²SCAN can choose the wrong magnetic order, or give one to a crystal that really has none."], "caution": "Some of these results are doubtful; see the notes after them.", "structure": {"cell": {"a": 5.741, "c": 8.952}, "sites": [["Ag", "2a", 0, 0, 0], ["Ba", "4d", 0, 0.5, 0.25], ["Te", "2b", 0, 0, 0.5], ["O", "4e", 0, 0, 0.2858], ["O", "8h", 0.2197, 0.3081, 0]], "relaxed_in": "r²SCAN", "starting_structure": "a calculated one, made by putting other elements into a structure from the Materials Project or the Crystallography Open Database and relaxing it with the learned potential PET-OMat"}, "values": {"electron_mass_mₑ": 3.3, "electron_masses_by_direction_mₑ": {"in the ab plane": 2.7, "along c": 6.1}, "electron_density_of_states_mass_mₑ": 5.9, "effective_density_of_conduction_states_at_300_K_per_cm3": 3.6e+20, "distance_to_the_next_conduction_band_of_its_spin_eV": 2.86, "hole_mass_mₑ": 3.3, "hole_masses_by_direction_mₑ": {"in the ab plane": 2.5, "along c": 9.3}, "hole_density_of_states_mass_mₑ": 6.9, "effective_density_of_valence_states_at_300_K_per_cm3": 4.5e+20, "distance_to_the_next_valence_band_of_its_spin_eV": 0.2}, "ground_state": {"method": "r²SCAN", "program": "dft", "energy_above_hull_meV_per_atom": 0, "magnetic_order": "antiferromagnetic"}, "notes_on_the_results": {"notes": ["The gap of these bands, 0.44 eV, is well under HSE06's, 1.52, so their edges may be other states than the real ones, or have other shapes.", "The magnetic cell is twice as large as the crystal's primitive cell. That folds the bands, so the next band can be the same one, brought from another wavevector.", "The remaining notes are on the crystal's structure and ground state.", "Without a U, the gap in r²SCAN of a compound with moments on an open d shell can be several times too narrow."]}, "run_times": {"this_property": ["r²SCAN single point with band energies, 6 runs (20 atoms, 256 k-points, spin-polarised): from 48 s (bands at 275 k-points) to 1.7 min (bands at 294 k-points) on 16 vCPUs (AMD EPYC), summing to 6.8 min.", "BoltzTraP2, band interpolation and Boltzmann transport (20 atoms, 8 bands, 628 irreducible k-points): 9 s on 4 vCPUs (AMD EPYC).", "Together these used 1.8 vCPU-hours."]}}